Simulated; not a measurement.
{"film": "amorphous In–Ga oxide (In:Ga = 2:1)", "defect": "one H in an oxygen vacancy", "series": "Single H atoms in oxygen vacancies in amorphous In–Ga oxide (In:Ga = 2:1), from site to site", "method": "Plane-wave PAW DFT in our DFT code, at the one k-point (¼, ¼, ¼) and at the film's own fixed lattice. r²SCAN found the structures, with the middle of a smooth cutoff at 330 eV in the searches and then at 540 eV. HSE06, DD-PBE0 and HISS are single points at those structures, at 510 eV. DD-PBE0 has 1/ε∞ = 0.259 of exact exchange, by the film's calculated ε∞, and HISS is a double range-separated hybrid. An even number of electrons was relaxed without spin, and then tested for a lower magnetic state in r²SCAN, but in the hybrids only at saddles with a narrow gap. \"HSE06, relaxed\" is no single point, but has each structure converged again in HSE06. At each charge DFT relaxed starting structures about the site, and for a full shell that stayed there a learned potential proposed more. The lowest form at the site was taken, which needn't be the lowest in the cell. Where hops were searched, it then settled, step by step, into any lower minimum that it reaches with its electrons kept, either over less than 0.2 eV or, if that minimum is no hop away, by a way no higher than its lowest hop. Values are for the settled form unless they say otherwise. Only forms with the H on metal were searched, and a hydroxyl beside trapped electrons may lie lower. Further electrons count as the defect's if a metal within 4.2 Å of the H has a good share of them, so their trap may be a new bond beside it. Some starts at −1 moved metals or an O by 1 to 3 Å to make room for one, and how fast such a form arises is unknown. The learned potential followed up only the first round of those starts, and only where that gave a new or lower form. A formation energy has the Fermi level at the conduction edge, counts O from ½O₂ and H from ½H₂ at rest, and has Kumagai and Oba's correction for a charge's images. A level (q/q′) is the Fermi level at which those charges tie. Levels are counted from the same method's conduction edge in the perfect cell, with its atoms at rest, so a negative one is in the gap and a positive one in the band. That edge is at Γ, from a 2×2×2 mesh. Electrons that spread over more than a quarter of the atoms are the band's, and give no value. Atoms' shares and charges, lengths and harmonic wavenumbers are r²SCAN's. A free energy adds the ideal gas and three modes for each atom that comes or goes, and no other change in the film's vibrations or edges. To see whether the glass itself had relaxed, each full shell's form was undone, with any missing O put back in the best of up to 25 holes. A form one hop away wasn't, and may include such a gain. It's the end of one of the lowest few hops, and others may end lower. In, Ga and Zn count as bonded to O within 2.65, 2.35 and 2.5 Å, and to H within 2.45, 2.2 and 2.25. A bond to O is broken or made if it passes that by 0.15 Å on both sides. Coordinates are in Å from the O, the vacant site, the H or the middle of two H.", "film's_making": "The film is modelled by 8 cubic, periodic and stoichiometric cells of 180 atoms, with no surface and no hydrogen of their own. A learned potential cooled each from a melt, at 10 K/ps from 1,900 to 700 K, at no pressure. r²SCAN relaxed the cells to zero pressure, though a cube keeps a shear stress of about 1 GPa, and aged them: it put a vacancy (neutral, and +2) or a proton at each O, or a hydride beside each metal atom, relaxed, undid that and relaxed again, and kept any form that was over 0.04 eV lower with no O–O or metal–metal bond. A wider search can still find lower ones. A sputtered or ALD film isn't made so, and its structure may differ.", "known_errors": "At 34 sites r²SCAN's search was repeated with twice the effort and another seed. Of their 60 forms, 49 kept their energy within 0.05 eV. Seven came out lower, by up to 0.4 eV (about 30% of r²SCAN's gap), and four higher, by up to 0.75. Forms in five compositions were relaxed again in cells eight times as large, in r²SCAN at the lower cutoff and with no new search. Some bare vacancies then gave their electrons to the band, and fell by 0.4 to 1.5 eV (30% of r²SCAN's gap or more), so the small cell can hold forms that a film wouldn't. They were all three neutral ones whose filled level lay within 0.3 eV of the conduction edge, three of 13 from there to 0.7, and seven of nine at +1 within 0.6, but none of 13 deeper forms. With electrons kept at the defect, 39 levels moved by 0.05 eV (root mean square; 4% of that gap), and 81 formation energies by 0.06, but 20 others, in which more than five atoms move over 0.5 Å, by 0.18 (15%). At the same structures, 16 r²SCAN levels differed in VASP by 0.04 eV, and 40 formation energies by 0.07 (root mean squares; 3 and 5% of the gap). From each method's conduction edge, 29 levels lay on average 0.57 eV higher in r²SCAN than in the RPA with G₀W₀'s edge, and 0.40 higher in HSE06 (19 and 14% of G₀W₀'s gap). DD-PBE0's and HISS's differed from the RPA's by 2 and 5% of it (root mean squares), though their gaps are 17% wider. Those tests were made before starts that rearrange the film were added at −1. With about twice the starts, that form's energy then stayed within 0.05 eV at 11 of 16 sites, fell at two, by up to 0.7 eV (about half of r²SCAN's gap), and rose at three, by up to 0.5. In cells eight times as large, 20 forms with two electrons trapped beside one H were relaxed again too. Five of the nine whose filled level lay over r²SCAN's conduction edge or within 0.3 eV of it gave them to the band, but none of 11 deeper ones. With their electrons kept, their levels moved by 0.05 eV (root mean square; 3% of r²SCAN's gap). ", "lab_check": "We found no measured thermodynamic level or formation energy of this defect in an amorphous film, so those and their trends with composition are unchecked. In crystalline ZnO, r²SCAN makes H on an O site a shallow donor, as is observed. Five of hydrogen's harmonic wavenumbers in crystalline ZnO and In₂O₃ were 5.3% from measured ones in r²SCAN (root mean square, with the stretches' anharmonicity taken out), which just misses our bar of 5%. This defect's two were 8% low and 5% high. HSE06's gap of amorphous InGaZnO₄ is 21% under measured ones, and DD-PBE0's and HISS's are 8 to 9% over.", "cell": {"atoms": "In48 Ga24 O108", "side_Å": 13.28, "film's_density_g/cm³": 6.44}, "site": "cell 6, site 120 (In2Ga), an O that was chosen at random, apart from its cell's others", "that_O_in_the_perfect_film": {"its_metals_(and_how_many_O_each_has)": "Ga at 1.88 Å (5 O), In at 2.11 Å (5 O), In at 2.15 Å (6 O)", "Bader_charge_e": -1.28, "electron's_potential_energy_over_the_mean_at_O_eV": 0.12, "atoms_within_3.5_Å_xyz": "O 0.00 0.00 0.00; Ga -1.75 -0.67 -0.17; In -0.23 2.10 -0.05; In 0.73 -0.86 1.83; O -1.15 -1.96 1.35; O -2.27 1.33 -0.71; O -0.04 0.76 2.91; O 1.59 2.41 1.02; O -1.83 -1.80 -1.69; O 2.88 -0.38 1.24; In 3.17 1.42 0.19; O -3.32 -0.59 0.86; O -0.96 0.65 -3.29"}, "cell's_gap_eV": {"r²SCAN": 1.55, "HSE06": 2.56, "DD-PBE0": 3.34, "HISS": 3.52, "HSE06, relaxed": 2.62}, "calculated_static_permittivity_in_the_correction": 14.8, "charges": [{"charge": "+1", "starting_structures": "26", "hydrogen_is": "H on metal", "hydrogen": [{"nearest_O_Å": 2.468, "its_metals": "Ga at 1.90 Å (4 O), In at 1.95 Å (4 O), In at 2.43 Å (5 O)", "Bader_charge_e": -0.49}], "from_the_chosen_site_Å": 0.25, "film's_change": {"furthest_move": "Ga by 0.79 Å", "move_over_0.5_Å": "1 Ga and 1 O", "bonds_broken": "1 Ga–O", "bonds_made": "2 Ga–O"}, "atoms_within_3.5_Å_xyz": "H 0.00 0.00 0.00; Ga -1.72 -0.80 -0.12; In -0.09 1.95 0.04; In 1.02 -1.06 1.94; O -2.12 1.10 -0.62; O -0.90 -1.96 1.29; O 2.70 -0.78 0.72; O 1.72 2.13 1.14; O 0.09 0.56 2.91; O -1.70 -1.93 -1.62; O -0.78 0.46 -3.22; O 0.55 2.96 -1.58; In 3.26 1.16 0.19; O -3.26 -0.80 0.92", "H's_wavenumbers_cm⁻¹": [1183, 930, 644], "formation_energy_eV": {"r²SCAN": 3.14, "HSE06": 3.17, "DD-PBE0": 3.53, "HISS": 3.83, "HSE06, relaxed": 3.19}, "of_which_the_images'_correction_in_r²SCAN_eV": 0.09, "to_add_for_a_free_energy_eV": {"note": "Those two gases can't be in equilibrium together. In H₂, water sets a far lower potential for O, which wasn't calculated."}}, {"charge": "0", "starting_structures": "7, of which 4 gave electrons to the conduction band", "hydrogen_is": "H on metal", "hydrogen": [{"nearest_O_Å": 2.473, "its_metals": "Ga at 1.83 Å (4 O), In at 2.03 Å (4 O), In at 2.43 Å (5 O)", "Bader_charge_e": -0.51}], "trapped_electrons": {"of_the_highest_filled_level": "In with 3 O has 38% (and gains 0.60 e)"}, "from_the_chosen_site_Å": 0.22, "film's_change": {"furthest_move": "In by 1.27 Å", "move_over_0.5_Å": "1 In and 5 O", "bonds_broken": "3 In–O and 2 Ga–O", "bonds_made": "1 In–O and 2 Ga–O"}, "trapped_electrons'_Kohn–Sham_level_eV": {"r²SCAN": -0.47, "HSE06": -0.99, "DD-PBE0": -1.72, "HISS": -1.58, "HSE06, relaxed": -0.95}, "formation_energy_eV": {"r²SCAN": 4.59, "HSE06": 4.39, "DD-PBE0": 4.42, "HISS": 4.72, "HSE06, relaxed": 4.36}}, {"charge": "−1", "starting_structures": "63, of which 35 gave electrons to the conduction band, 3 went to another place or bonding and 3 trapped their charge elsewhere in the film", "hydrogen_is": "H on metal", "hydrogen": [{"nearest_O_Å": 2.431, "its_metals": "Ga at 1.80 Å (4 O), In at 1.97 Å (4 O), In at 2.41 Å (5 O)", "Bader_charge_e": -0.51}], "trapped_electrons": {"of_the_highest_filled_level": "In with 3 O has 35% (and gains 1.00 e)"}, "from_the_chosen_site_Å": 0.33, "film's_change": {"furthest_move": "In by 1.60 Å", "move_over_0.5_Å": "1 In and 6 O", "bonds_broken": "3 In–O and 2 Ga–O", "bonds_made": "1 In–O and 2 Ga–O"}, "atoms_within_3.5_Å_xyz": "H 0.00 0.00 0.00; Ga -1.59 -0.81 -0.24; In 0.00 1.97 -0.06; In 1.02 -1.21 1.82; O -2.03 1.11 -0.76; O -0.86 -2.10 1.23; O 0.18 0.50 2.74; O -1.55 -1.94 -1.72; O 1.80 2.33 0.98; O 2.93 -0.40 1.42; O -3.11 -0.84 0.80; In 1.91 -2.58 -1.02; O 0.57 2.89 -1.74; O -0.68 0.47 -3.38; O -1.02 3.02 1.40", "H's_wavenumbers_cm⁻¹": [1165, 1066, 646], "trapped_electrons'_Kohn–Sham_level_eV": {"r²SCAN": -0.15, "HSE06": -0.62, "DD-PBE0": -1.32, "HISS": -1.06, "HSE06, relaxed": -0.7}, "formation_energy_eV": {"r²SCAN": 4.73, "HSE06": 4.32, "DD-PBE0": 4.02, "HISS": 4.34, "HSE06, relaxed": 4.28}, "of_which_the_images'_correction_in_r²SCAN_eV": 0.04, "to_add_for_a_free_energy_eV": {"note": "Those two gases can't be in equilibrium together. In H₂, water sets a far lower potential for O, which wasn't calculated."}}], "level_(+1/−1)_from_the_conduction_edge_eV": {"r²SCAN": 0.8, "HSE06": 0.57, "DD-PBE0": 0.25, "HISS": 0.26, "HSE06, relaxed": 0.54}, "stable_charge_at_the_conduction_edge,_before_any_hop": {"r²SCAN": "+1", "HSE06": "+1", "DD-PBE0": "+1", "HISS": "+1", "HSE06, relaxed": "+1"}, "those_methods_agree_on_it": true, "formation_energy_of_this_site's_vacancy_with_no_H,_before_any_settling_elsewhere,_by_charge_eV": {"+2": {"r²SCAN": 3.04, "HSE06": 3.13, "DD-PBE0": 3.83, "HISS": 4.09, "HSE06, relaxed": 3.16}, "0": {"r²SCAN": 4.0, "HSE06": 3.85, "DD-PBE0": 3.9, "HISS": 4.37, "HSE06, relaxed": 3.83}}, "energy_of_filling_it_from_H₂,_for_each_H,_with_electrons_at_the_conduction_edge_eV": {"from charge 0 to +1": {"r²SCAN": -0.86, "HSE06": -0.68, "DD-PBE0": -0.38, "HISS": -0.54, "HSE06, relaxed": -0.64}, "from charge +2 to +1": {"r²SCAN": 0.09, "HSE06": 0.04, "DD-PBE0": -0.3, "HISS": -0.26, "HSE06, relaxed": 0.03}}, "notes": ["At charge +1, the film doesn't go back once the defect is undone, but in r²SCAN stays 0.14 eV over where it began.", "At charge 0, in r²SCAN, the highest filled level lies over the conduction edge or within 0.6 eV of it, so in a larger cell the band may take its electrons.", "At charge −1, in r²SCAN, the highest filled level lies over the conduction edge or within 0.3 eV of it, so in a larger cell the band may take its electrons.", "At charge −1, the film doesn't go back once the defect is undone, but in r²SCAN stays 0.12 eV over where it began."], "note_on_the_runs": "A run of rough relaxations has up to four, with the time of all and the steps of the longest.", "run_times": ["rough r²SCAN relaxations of a search, in our DFT code, 20 runs (180 atoms): 41 to 626 s each on 8 vCPUs (AMD EPYC, Intel Xeon).", "relaxations with a learned potential, and not DFT, 2 runs (180 atoms): 8 s each on one shared H100.", "rough r²SCAN relaxations of a search, in our DFT code, 28 runs (180 atoms): 213 to 2,790 s each on 4 vCPUs (AMD EPYC, AMD EPYC 9755, Intel Xeon).", "r²SCAN relaxation and single point, in our DFT code, 6 runs (180 atoms): 166 to 1,050 s each on 8 vCPUs (AMD EPYC, AMD EPYC 9755).", "single points in HSE06, DD-PBE0, HISS, with the search for lower states, in our DFT code, 2 runs (180 atoms): 38 to 39 s each on one H200.", "HSE06 relaxation and single point, in our DFT code, 2 runs (180 atoms): 20 to 32 s each on one H200.", "r²SCAN force constants by finite differences, in our DFT code, 3 runs (180 atoms): 171 to 291 s each on 8 vCPUs (AMD EPYC, AMD EPYC 9755).", "single points in HSE06, DD-PBE0, HISS, with the search for lower states, in our DFT code, 2 runs (180 atoms): 40 to 160 s each on one H100.", "HSE06 relaxation and single point, in our DFT code, 2 runs (180 atoms): 23 to 74 s each on one H100.", "the molecule O₂ in each method, in our DFT code (2 atoms): 82 s on one H200.", "the molecule H₂ in each method, in our DFT code (2 atoms): 61 s on one H200.", "single points in r²SCAN, HSE06, DD-PBE0, HISS, with the search for lower states, in our DFT code (180 atoms): 132 s on one H200.", "single points in HSE06, with the search for lower states, in our DFT code (180 atoms): 38 s on one H200."]}